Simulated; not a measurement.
{"series": "A molecule parts over two of the surface's atoms (the etchant: HF; the surface: fluorinated monoclinic ZrO₂(-111), with 18.0 F per nm²; the site: 2; the cation's halogens: F₄; the atoms to which its halves are drawn: Zr and O)", "what_changes": "the proton's relay", "about": "These values are gathered from the members' own records, and the series may have further members that aren't given here. A pair of members is compared in the methods that have both. The methods disagree on it if two put it in opposite orders, each by more than any stated margin, and it's otherwise too close to tell if one is within that margin. Signs are counted likewise. A percentage is null where the mean size is within the margin. Agreement between methods doesn't show that they're right.", "quantities": [{"quantity": "the barrier from the lowest earlier minimum on the surface to the saddle, in eV", "methods_and_checks": ["Plane-wave PAW DFT on slabs in VASP 6.6.1, with no zero-point terms. A learned potential proposed the structures, r²SCAN+rVV10 converged them, and any other method is a single point on those. This sort of step hasn't been checked against measurements. Where 17 saddles from the same search were set against experiments, mostly for small molecules on silicon and metals, r²SCAN+rVV10's energy from the gas was off by 0.38 eV on average (70% of their mean size), and too low in 16. These checks, and any counts of repeated searches, are from calculations in our DFT code, another code. The quickest 26 of 28 steps that were searched afresh in both codes had the same sort of outcome, though in one a search found only a part of the path. Their r²SCAN+rVV10 barriers and other energies differed by a mean 0.018 eV (under 2%), and by at most 0.05 eV but for two reaction energies (0.13 and 0.28 eV), whose searches probably found different products. The other 2 weren't compared. RPBE has no dispersion term, so can put a state that dispersion binds, as it does a large adsorbed molecule, far too high. The methods' agreement is therefore also counted without it."], "members": [{"member": "HF", "note": "It counts from an adsorbed form off the path, in which one gas lies 6.0 Å from the nearest of the surface's reacting atoms, and 0.25 eV of it in r²SCAN+rVV10 is only the rise from there to the path's start.", "r²SCAN+rVV10": 1.41, "HSE06-D3(BJ)": 1.5, "rev-vdW-DF2": 1.35, "RPBE": 1.2}, {"member": "H₂O", "note": "The path rises with no saddle."}, {"member": "none", "r²SCAN+rVV10": 1.16, "HSE06-D3(BJ)": 1.22, "rev-vdW-DF2": 1.17, "RPBE": 1.29}], "agreement": {"margin": 0.03, "all methods but RPBE": {"on_each_member's_sign": {"agree": 2, "disagree": 0}, "on_each_pair's_order": {"agree": 1, "disagree": 0}}, "all methods": {"on_each_member's_sign": {"agree": 2, "disagree": 0}, "on_each_pair's_order": {"agree": 0, "disagree": 1}}, "HSE06-D3(BJ) against r²SCAN+rVV10": {"on_each_member's_sign": {"agree": 2, "disagree": 0}, "on_each_pair's_order": {"agree": 1, "disagree": 0}, "mean_difference": 0.075, "mean_absolute_difference_as_percent_of_the_mean_size": 5.8, "mean_absolute_difference_in_changes_between_members_as_percent_of_their_mean_size": 12.0}, "rev-vdW-DF2 against r²SCAN+rVV10": {"on_each_member's_sign": {"agree": 2, "disagree": 0}, "on_each_pair's_order": {"agree": 1, "disagree": 0}, "mean_difference": -0.025, "mean_absolute_difference_as_percent_of_the_mean_size": 2.7, "mean_absolute_difference_in_changes_between_members_as_percent_of_their_mean_size": 28.0}, "RPBE against r²SCAN+rVV10": {"on_each_member's_sign": {"agree": 2, "disagree": 0}, "on_each_pair's_order": {"agree": 0, "disagree": 1}, "mean_difference": -0.04, "mean_absolute_difference_as_percent_of_the_mean_size": 13.2, "mean_absolute_difference_in_changes_between_members_as_percent_of_their_mean_size": 136.0}}}, {"quantity": "the largest rise on the whole way from the reactants to the products, any desorption included, in eV", "methods_and_checks": ["Plane-wave PAW DFT on slabs in VASP 6.6.1, with no zero-point terms. A learned potential proposed the structures, r²SCAN+rVV10 converged them, and any other method is a single point on those. This sort of step hasn't been checked against measurements. Where 17 saddles from the same search were set against experiments, mostly for small molecules on silicon and metals, r²SCAN+rVV10's energy from the gas was off by 0.38 eV on average (70% of their mean size), and too low in 16. These checks, and any counts of repeated searches, are from calculations in our DFT code, another code. The quickest 26 of 28 steps that were searched afresh in both codes had the same sort of outcome, though in one a search found only a part of the path. Their r²SCAN+rVV10 barriers and other energies differed by a mean 0.018 eV (under 2%), and by at most 0.05 eV but for two reaction energies (0.13 and 0.28 eV), whose searches probably found different products. The other 2 weren't compared. RPBE has no dispersion term, so can put a state that dispersion binds, as it does a large adsorbed molecule, far too high. The methods' agreement is therefore also counted without it."], "members": [{"member": "HF", "note": "It counts from an adsorbed form off the path, in which one gas lies 6.0 Å from the nearest of the surface's reacting atoms, and 0.25 eV of it in r²SCAN+rVV10 is only the rise from there to the path's start. It includes the relay's own desorption. In r²SCAN+rVV10 its surface after the step lies 0.34 eV above the lowest product found, so a better way to the gas may need up to that much less.", "r²SCAN+rVV10": 1.94, "HSE06-D3(BJ)": 1.86, "rev-vdW-DF2": 1.8, "RPBE": 1.28}, {"member": "H₂O", "note": "No saddle was found. Its own record lists a doubt. Its path starts with one bond already parted, for which no saddle was located. In r²SCAN+rVV10 its surface after the step lies 0.34 eV above the lowest product found, so a better way to the gas may need up to that much less.", "r²SCAN+rVV10": 2.28, "HSE06-D3(BJ)": 2.31, "rev-vdW-DF2": 2.24, "RPBE": 1.93}, {"member": "none", "r²SCAN+rVV10": 1.16, "HSE06-D3(BJ)": 1.22, "rev-vdW-DF2": 1.17, "RPBE": 1.29}], "agreement": {"margin": 0.03, "all methods but RPBE": {"on_each_member's_sign": {"agree": 3, "disagree": 0}, "on_each_pair's_order": {"agree": 3, "disagree": 0}}, "all methods": {"on_each_member's_sign": {"agree": 3, "disagree": 0}, "on_each_pair's_order": {"agree": 2, "disagree": 0, "too_close_to_tell": 1}}, "HSE06-D3(BJ) against r²SCAN+rVV10": {"on_each_member's_sign": {"agree": 3, "disagree": 0}, "on_each_pair's_order": {"agree": 3, "disagree": 0}, "mean_difference": 0.00333, "mean_absolute_difference_as_percent_of_the_mean_size": 3.2, "mean_absolute_difference_in_changes_between_members_as_percent_of_their_mean_size": 12.5}, "rev-vdW-DF2 against r²SCAN+rVV10": {"on_each_member's_sign": {"agree": 3, "disagree": 0}, "on_each_pair's_order": {"agree": 3, "disagree": 0}, "mean_difference": -0.0567, "mean_absolute_difference_as_percent_of_the_mean_size": 3.5, "mean_absolute_difference_in_changes_between_members_as_percent_of_their_mean_size": 13.4}, "RPBE against r²SCAN+rVV10": {"on_each_member's_sign": {"agree": 3, "disagree": 0}, "on_each_pair's_order": {"agree": 2, "disagree": 0, "too_close_to_tell": 1}, "mean_difference": -0.293, "mean_absolute_difference_as_percent_of_the_mean_size": 21.2, "mean_absolute_difference_in_changes_between_members_as_percent_of_their_mean_size": 70.5}}}, {"quantity": "the saddle's energy from the gas, in eV", "methods_and_checks": ["Plane-wave PAW DFT on slabs in VASP 6.6.1, with no zero-point terms. A learned potential proposed the structures, r²SCAN+rVV10 converged them, and any other method is a single point on those. This sort of step hasn't been checked against measurements. Where 17 saddles from the same search were set against experiments, mostly for small molecules on silicon and metals, r²SCAN+rVV10's energy from the gas was off by 0.38 eV on average (70% of their mean size), and too low in 16. These checks, and any counts of repeated searches, are from calculations in our DFT code, another code. The quickest 26 of 28 steps that were searched afresh in both codes had the same sort of outcome, though in one a search found only a part of the path. Their r²SCAN+rVV10 barriers and other energies differed by a mean 0.018 eV (under 2%), and by at most 0.05 eV but for two reaction energies (0.13 and 0.28 eV), whose searches probably found different products. The other 2 weren't compared. RPBE has no dispersion term, so can put a state that dispersion binds, as it does a large adsorbed molecule, far too high. The methods' agreement is therefore also counted without it."], "members": [{"member": "HF", "r²SCAN+rVV10": -0.17, "HSE06-D3(BJ)": 0.16, "rev-vdW-DF2": 0.1, "RPBE": 1.22}, {"member": "H₂O", "note": "The path rises with no saddle."}, {"member": "none", "r²SCAN+rVV10": 0.37, "HSE06-D3(BJ)": 0.55, "rev-vdW-DF2": 0.55, "RPBE": 1.28}], "agreement": {"margin": 0.03, "all methods but RPBE": {"on_each_member's_sign": {"agree": 1, "disagree": 1}, "on_each_pair's_order": {"agree": 1, "disagree": 0}}, "all methods": {"on_each_member's_sign": {"agree": 1, "disagree": 1}, "on_each_pair's_order": {"agree": 1, "disagree": 0}}, "HSE06-D3(BJ) against r²SCAN+rVV10": {"on_each_member's_sign": {"agree": 1, "disagree": 1}, "on_each_pair's_order": {"agree": 1, "disagree": 0}, "mean_difference": 0.255, "mean_absolute_difference_as_percent_of_the_mean_size": 94.4, "mean_absolute_difference_in_changes_between_members_as_percent_of_their_mean_size": 27.8}, "rev-vdW-DF2 against r²SCAN+rVV10": {"on_each_member's_sign": {"agree": 1, "disagree": 1}, "on_each_pair's_order": {"agree": 1, "disagree": 0}, "mean_difference": 0.225, "mean_absolute_difference_as_percent_of_the_mean_size": 83.3, "mean_absolute_difference_in_changes_between_members_as_percent_of_their_mean_size": 16.7}, "RPBE against r²SCAN+rVV10": {"on_each_member's_sign": {"agree": 1, "disagree": 1}, "on_each_pair's_order": {"agree": 1, "disagree": 0}, "mean_difference": 1.15, "mean_absolute_difference_as_percent_of_the_mean_size": 425.9, "mean_absolute_difference_in_changes_between_members_as_percent_of_their_mean_size": 88.9}}}, {"quantity": "the adsorption energy, in eV", "methods_and_checks": ["Plane-wave PAW DFT on slabs in VASP 6.6.1, with no zero-point terms. A learned potential proposed the structures, r²SCAN+rVV10 converged them, and any other method is a single point on those. This sort of step hasn't been checked against measurements. Where 17 saddles from the same search were set against experiments, mostly for small molecules on silicon and metals, r²SCAN+rVV10's energy from the gas was off by 0.38 eV on average (70% of their mean size), and too low in 16. These checks, and any counts of repeated searches, are from calculations in our DFT code, another code. The quickest 26 of 28 steps that were searched afresh in both codes had the same sort of outcome, though in one a search found only a part of the path. Their r²SCAN+rVV10 barriers and other energies differed by a mean 0.018 eV (under 2%), and by at most 0.05 eV but for two reaction energies (0.13 and 0.28 eV), whose searches probably found different products. The other 2 weren't compared. RPBE has no dispersion term, so can put a state that dispersion binds, as it does a large adsorbed molecule, far too high. The methods' agreement is therefore also counted without it."], "members": [{"member": "HF", "r²SCAN+rVV10": -1.59, "HSE06-D3(BJ)": -1.35, "rev-vdW-DF2": -1.25, "RPBE": 0.02}, {"member": "none", "r²SCAN+rVV10": -0.79, "HSE06-D3(BJ)": -0.67, "rev-vdW-DF2": -0.62, "RPBE": -0.01}], "agreement": {"margin": 0.03, "all methods but RPBE": {"on_each_member's_sign": {"agree": 2, "disagree": 0}, "on_each_pair's_order": {"agree": 1, "disagree": 0}}, "all methods": {"on_each_member's_sign": {"agree": 0, "disagree": 0, "too_close_to_tell": 2}, "on_each_pair's_order": {"agree": 0, "disagree": 0, "too_close_to_tell": 1}}, "HSE06-D3(BJ) against r²SCAN+rVV10": {"on_each_member's_sign": {"agree": 2, "disagree": 0}, "on_each_pair's_order": {"agree": 1, "disagree": 0}, "mean_difference": 0.18, "mean_absolute_difference_as_percent_of_the_mean_size": 15.1, "mean_absolute_difference_in_changes_between_members_as_percent_of_their_mean_size": 15.0}, "rev-vdW-DF2 against r²SCAN+rVV10": {"on_each_member's_sign": {"agree": 2, "disagree": 0}, "on_each_pair's_order": {"agree": 1, "disagree": 0}, "mean_difference": 0.255, "mean_absolute_difference_as_percent_of_the_mean_size": 21.4, "mean_absolute_difference_in_changes_between_members_as_percent_of_their_mean_size": 21.3}, "RPBE against r²SCAN+rVV10": {"on_each_member's_sign": {"agree": 0, "disagree": 0, "too_close_to_tell": 2}, "on_each_pair's_order": {"agree": 0, "disagree": 0, "too_close_to_tell": 1}, "mean_difference": 1.2, "mean_absolute_difference_as_percent_of_the_mean_size": 100.4, "mean_absolute_difference_in_changes_between_members_as_percent_of_their_mean_size": 103.8}}}, {"quantity": "the reaction energy, in eV", "methods_and_checks": ["Plane-wave PAW DFT on slabs in VASP 6.6.1, with no zero-point terms. A learned potential proposed the structures, r²SCAN+rVV10 converged them, and any other method is a single point on those. This sort of step hasn't been checked against measurements. Where 17 saddles from the same search were set against experiments, mostly for small molecules on silicon and metals, r²SCAN+rVV10's energy from the gas was off by 0.38 eV on average (70% of their mean size), and too low in 16. These checks, and any counts of repeated searches, are from calculations in our DFT code, another code. The quickest 26 of 28 steps that were searched afresh in both codes had the same sort of outcome, though in one a search found only a part of the path. Their r²SCAN+rVV10 barriers and other energies differed by a mean 0.018 eV (under 2%), and by at most 0.05 eV but for two reaction energies (0.13 and 0.28 eV), whose searches probably found different products. The other 2 weren't compared. RPBE has no dispersion term, so can put a state that dispersion binds, as it does a large adsorbed molecule, far too high. The methods' agreement is therefore also counted without it. A relay comes back unchanged, so it can't change this energy. Any differences here only show which forms of the surface and the product each case's search found."], "members": [{"member": "HF", "note": "It's to the lowest product found, which is at another bond or site than the path. The path's own is +0.36 eV in r²SCAN+rVV10. The lowest product also has Zr66–F94 and Zr99–F124 formed, and F94–Zr106 and Zr107–F125 parted, which its energy includes. In the lowest product H136 lies 2.0 Å under Zr103, where it may not get directly from the gas.", "r²SCAN+rVV10": 0.02, "HSE06-D3(BJ)": 0.18, "rev-vdW-DF2": 0.15, "RPBE": 0.77}, {"member": "H₂O", "note": "Its own record lists a doubt. It's to the lowest product found, which is at another bond or site than the path. The path's own is +0.36 eV in r²SCAN+rVV10. The lowest product also has Zr106–F124 and Zr107–F125 parted, which its energy includes. In the lowest product F133 lies 1.5 Å under Zr103, where it may not get directly from the gas. In the lowest product H136 lies 2.0 Å under Zr103, where it may not get directly from the gas.", "r²SCAN+rVV10": 0.02, "HSE06-D3(BJ)": 0.19, "rev-vdW-DF2": 0.15, "RPBE": 0.77}, {"member": "none", "note": "Its path ends as *ZrF₄–F + H (on 1 O). It's to the lowest product found, which is at another bond or site than the path. The path's own is +0.35 eV in r²SCAN+rVV10. The lowest product also has Zr66–F94 and Zr99–F124 formed, and F94–Zr106 and Zr107–F125 parted, which its energy includes. In the lowest product H134 lies 2.0 Å under Zr103, where it may not get directly from the gas.", "r²SCAN+rVV10": 0.02, "HSE06-D3(BJ)": 0.17, "rev-vdW-DF2": 0.15, "RPBE": 0.77}], "agreement": {"margin": 0.03, "all methods but RPBE": {"on_each_member's_sign": {"agree": 0, "disagree": 0, "too_close_to_tell": 3}, "on_each_pair's_order": {"agree": 0, "disagree": 0, "too_close_to_tell": 3}}, "all methods": {"on_each_member's_sign": {"agree": 0, "disagree": 0, "too_close_to_tell": 3}, "on_each_pair's_order": {"agree": 0, "disagree": 0, "too_close_to_tell": 3}}, "HSE06-D3(BJ) against r²SCAN+rVV10": {"on_each_member's_sign": {"agree": 0, "disagree": 0, "too_close_to_tell": 3}, "on_each_pair's_order": {"agree": 0, "disagree": 0, "too_close_to_tell": 3}, "mean_difference": 0.16, "mean_absolute_difference_as_percent_of_the_mean_size": null, "mean_absolute_difference_in_changes_between_members_as_percent_of_their_mean_size": null}, "rev-vdW-DF2 against r²SCAN+rVV10": {"on_each_member's_sign": {"agree": 0, "disagree": 0, "too_close_to_tell": 3}, "on_each_pair's_order": {"agree": 0, "disagree": 0, "too_close_to_tell": 3}, "mean_difference": 0.13, "mean_absolute_difference_as_percent_of_the_mean_size": null, "mean_absolute_difference_in_changes_between_members_as_percent_of_their_mean_size": null}, "RPBE against r²SCAN+rVV10": {"on_each_member's_sign": {"agree": 0, "disagree": 0, "too_close_to_tell": 3}, "on_each_pair's_order": {"agree": 0, "disagree": 0, "too_close_to_tell": 3}, "mean_difference": 0.75, "mean_absolute_difference_as_percent_of_the_mean_size": null, "mean_absolute_difference_in_changes_between_members_as_percent_of_their_mean_size": null}}}]}